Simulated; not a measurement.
{"fragment": "RuO", "formula": "RuO", "face": "CsCl-type RuSi(110)", "about": "Part of a network of reactions for the thermal atomic layer deposition of RuSi on itself. The slab was cut from the crystal at rev-vdW-DF2's lattice (a = 2.931 Å), and is 6.3 Å thick, with its lowest 50% of atoms held and Ru and Si outermost. In rev-vdW-DF2 it had the lowest surface energy of 8 endings of 5 low-index faces that aren't polar, each in its smallest cell, at chemical potentials midway between those of the film's equilibria with its two neighbouring solids. In rev-vdW-DF2's tests of this slab with Cl, CO and an adatom, a finer k-mesh than the energies' moved an energy of adsorption by up to 0.03 eV (1.5%), a wider cell (where the site was the same) by 0.02 eV (1.1%), and more held layers by 0.04 eV (2.2%), where the percentages are of those energies' mean size. The film is taken to be this form of the crystal, though it may grow in another, or be amorphous.", "method": "Plane-wave PAW DFT. rev-vdW-DF2 made the structures and vibrations, from starts that learned potentials proposed, and r²SCAN+rVV10, optB88-vdW and RPBE are single points on those structures. optB88-vdW is close kin to rev-vdW-DF2, so their agreement shows little, and RPBE has no dispersion, so it binds large fragments too weakly. A star marks what is adsorbed. Each fragment is alone in its cell on a clean face, where a film that grows is crowded and rough. Energies are electronic, with no zero-point energy unless they say so. The slab is Ru32Si32, with its lowest 32 atoms held, in a cell of 0.97 nm² by 22.5 Å, with a dipole correction. Its k-mesh is 2×2 shifted for structures and 3×3 for energies, which are extrapolated from a Gaussian smearing of 0.2 eV. Each energy had a search for lower electronic states. rev-vdW-DF2's also tested for a magnet, and the other methods have spin only where it found one. Free molecules and solids were relaxed in rev-vdW-DF2 too, in cells and meshes of their own, and each method has one cutoff for them and the slab. Atoms count as bonded within 1.22 times the sum of their covalent radii plus 0.1 Å, and hollows of different stacking aren't told apart. Wavenumbers are with the slab held still, so by the reduced mass the stretch of a bond to one of its atoms is too low, by up to about half where that atom is much the lighter.", "search": "The learned potential PET-MAD relaxed 40 starts, which were made by docking it at random sites. It then tried 16 changes to the lowest. Another learned potential relaxed 48 more starts. DFT relaxed 4 of the proposed structures.", "known_errors": ["Against 9 binding energies of H, O and small molecules on Ru, Rh and Ir, derived from measurements, the mean absolute error was 0.33 eV (29% of the mean size) in rev-vdW-DF2, 0.49 (43%) in r²SCAN+rVV10, 0.33 (29%) in optB88-vdW and 0.29 (25%) in RPBE. In rev-vdW-DF2, all of them were too strong. RPBE's error is mostly that of NH₃ and two alkanes, which it binds too weakly or not at all. In rev-vdW-DF2, 7 differences between them of over 0.2 eV (0.61 on average) were 25% off, and 100% had the right sign. So rev-vdW-DF2 missed our pass mark (0.2 eV and 25%, with differences under 50% off and 85% right in sign). Trends between faces are barely tested. No measured case had a halogen, a precursor or a large ligand, or was on Mo or a compound.", "In all 26 whole reactions that were checked against tabulated enthalpies (of metal halides, carbonyls and RuO₄), all four methods put the way from the gaseous precursor to the film too far uphill, by a mean 1.6 to 1.9 eV a molecule (47% to 57% of the mean size). Their spread doesn't show this error, and how it's shared among the steps is unknown.", "A random 75 early fragments were searched again, about three times as hard and from another seed. In rev-vdW-DF2 that found a state over 0.1 eV lower (3% of a mean formation energy) in 6 of them, by at most 0.8 eV. The larger ones among them had had about 50 to 65 starts on PET-MAD, where later ones have 112."], "formation_energy_eV": {"reaction": "Ru(solid) + H2O(g) → RuO* + H2(g)", "rev-vdW-DF2": 1.87, "r²SCAN+rVV10": 1.93, "optB88-vdW": 1.73, "RPBE": 1.79, "range": "0.20 eV, 11% of their mean size (0.20 eV without RPBE)", "signs": "agree"}, "in_rev-vdW-DF2": {"bonded": "Ru to 2 Ru and 2 Si", "bonds_to_the_slab_Å": {"Ru1–Si(s)": [2.35, 2.35], "Ru1–Ru(s)": [2.47, 2.87]}, "own_bonds_Å": {"Ru1–O2": 1.69}, "bader_charge_e": -0.42, "bader_charges_e": {"Ru1": 0.22, "O2": -0.64}, "work_function_eV": {"clean": 5.14, "with_it": 5.76}, "d_band_centre_of_the_bonded_atoms_when_clean_eV": -1.33, "largest_move_of_a_slab_atom_Å": 0.29, "wavenumbers_cm-1": "83 90 168 184 219 902", "poses_and_their_eV_above_it_on_the_structures_mesh": [["Ru to 2 Ru and 2 Si", 0.0], ["Ru to 2 Ru and 2 Si; O to 1 Si", 0.25], ["Ru to 2 Ru and 2 Si; O to 1 Ru", 0.49]], "structure_Å": "Ru1 0.00 0.00 1.56; O2 0.02 -0.01 3.25; Si(s) 1.30 1.21 0.03; Si(s) -0.71 -1.63 0.03; Ru(s) 1.89 -1.34 -0.13; Ru(s) -1.51 1.06 -0.08"}, "run_times": ["a search for a fragment's poses with the learned potential PET-MAD (66 atoms): 142 s on 16 vCPUs (Intel Xeon).", "relaxations with a learned potential, and not DFT (66 atoms): 5 s on one shared H100.", "rev-vdW-DF2 relaxation of a slab, 5 runs (64 to 66 atoms): 22 to 177 s each on 16 vCPUs (AMD EPYC).", "rev-vdW-DF2 single point on a slab, with a search for lower electronic states, 3 runs (64 to 66 atoms): 13 to 265 s each on 16 vCPUs (AMD EPYC).", "r²SCAN+rVV10 single point on a slab, with a search for lower electronic states, 2 runs (64 to 66 atoms): 57 to 103 s each on 16 vCPUs (AMD EPYC).", "optB88-vdW single point on a slab, with a search for lower electronic states, 2 runs (64 to 66 atoms): 25 to 31 s each on 16 vCPUs (AMD EPYC).", "RPBE single point on a slab, with a search for lower electronic states, 2 runs (64 to 66 atoms): 15 to 34 s each on 16 vCPUs (AMD EPYC).", "rev-vdW-DF2 force constants of an adsorbate by finite differences in the DFT code (66 atoms): 154 s on 16 vCPUs (AMD EPYC)."]}